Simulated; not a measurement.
{"reaction": "Al(nBu)Cl2 → AlHCl2 + C4H8", "what": "β-Hydride elimination from nBu in butyldichloroaluminium, in the gas", "ligands": {"nBu": "butyl"}, "about": "Each species is calculated as one uncharged molecule in vacuum, in its lowest form found, whatever its form in a real solid, liquid or vapour. Molecules are chosen to fill series, and some have never been made.", "series": ["β-Hydride elimination from nBu in M(nBu)Cl2, in the gas", "β-Hydride elimination from X in AlCl2X, in the gas"], "method": {"program": "The DFT code, in Gaussian basis sets, with all electrons and scalar relativity (X2C).", "structures": "Shapes, conformers and spins were searched with the learned potential OrbMol-v2. The lowest few of each spin were then relaxed in PBE0-D3(BJ), which also gave the harmonic vibrations. That used x2c-TZVPPall on C and H, and the energies' basis on other atoms.", "energies": "Single points on those structures, each with a search for lower electronic states, in x2c-TZVPPall (quadruple zeta from K on) with added diffuse functions, and with no counterpoise correction. Open shells are unrestricted, and so is a singlet where that lowers it. Each species has the spin that is lowest in ωB97M-V, which is the main method. ωB97M(2) is a double hybrid.", "CCSD(T)": "On restricted Hartree–Fock orbitals, in x2c-TZVPPall, plus MP2's change on going to x2c-QZVPPall with added diffuse functions. Hf to Hg instead have cc-pwCVTZ-PP and cc-pwCVQZ-PP, with core potentials. The valence is correlated, with any shells just under it, and the rest is frozen. It isn't extrapolated to a complete basis.", "thermal_terms": "An ideal gas at 1 bar, of rigid rotors with PBE0-D3(BJ)'s unscaled harmonic vibrations. The entropy of modes under about 100 cm⁻¹ is damped by Grimme's formula. Only one conformer counts, so entropies and free energies of floppy molecules are rough. All the methods share these terms, and the spin–orbit shift.", "charges_and_bond_orders": "Intrinsic charges and spin populations come from the DFT code's own form of intrinsic atomic orbitals, and bond orders are Wiberg–Mayer indices in similar orbitals.", "spin_orbit_coupling": "Only degenerate radicals' first-order lowering is counted, from their PBE0 orbitals, or for a free atom from the DFT code's built-in PBE atom."}, "check_against_measurements": "This kind of step is unchecked, as the check had no such case. On 16 measured enthalpies of reductive elimination (of H2, CH4, SiH4 or a halogen, mostly from groups 13 and 14), ωB97M-V is off by a mean of 11 kJ/mol (3.7%), and passes the marks that were set beforehand.", "check_of_the_search": "Of 139 random reactions that were searched again, with 2.5 times the effort and other random starts, 0 of 263 species and 2 of 32 saddles came out over 4 kJ/mol lower. The largest fall in a barrier was 41 kJ/mol (13%). The reaction enthalpies moved by a mean of 0.1 kJ/mol (0.04%). That leaves out 1 whose repeat hadn't ended.", "products_less_reactants": {"enthalpy_at_298_K_kJ_per_mol": {"ωB97M-V": 130.0, "PBE0-D3(BJ)": 142.3, "r²SCAN-D4": 132.3, "ωB97M(2)": 127.7, "CCSD(T)": 121.8}, "agreement": "The 5 values agree on its sign. They span 20 kJ/mol, or 16% of ωB97M-V's.", "its_parts_kJ_per_mol": {"ωB97M-V electronic energy": 146.3, "spin–orbit shift": 0.0, "PBE0-D3(BJ) zero-point energy": -17.7, "heating to 298 K": 1.3}, "PBE0-D3(BJ)_entropy_at_298_K_J_per_mol_K": 168, "ωB97M-V_Gibbs_energy_at_1_bar_kJ_per_mol": {"298 K": 80, "500 K": 44, "700 K": 7}, "D3(BJ)_dispersion's_part_of_PBE0's_value_kJ_per_mol": 15.4}, "barrier": {"path": "One step, in the reactant's spin, in which a hydrogen moves from the ligand's β carbon to the centre, through a four-membered ring. No other mechanism was searched, and one may be faster.", "search": "It's the lowest found in 24 tries with the learned potential OrbMol-v2, refined in PBE0-D3(BJ). Only the potential's own saddle, which lies close by, was followed downhill to both sides.", "check_against_measurements": "A check on 9 measured activation energies (of β-hydride elimination from alkyls of B, Al and Ga, and of the decay of SiH4, Si2H6 and GeH4) missed its marks, as only 5 gave a saddle in PBE0. With ωB97M-V added for such saddles, 9 of the same cases give one, and ωB97M-V is off by a mean of 10 kJ/mol (6.3%), and most on Si2H6, whose saddle lies under its products. Its changes between like molecules are 83% off, and too few are clear for a verdict.", "from_the_separate_reactants_to_the_saddle_without_tunnelling": {"enthalpy_at_298_K_kJ_per_mol": {"ωB97M-V": 138.8, "PBE0-D3(BJ)": 132.6, "r²SCAN-D4": 120.3, "ωB97M(2)": 141.5, "CCSD(T)": 140.5}, "agreement": "The 5 values agree on its sign. They span 21 kJ/mol, or 15% of ωB97M-V's.", "its_parts_kJ_per_mol": {"ωB97M-V electronic energy": 152.8, "spin–orbit shift": 0.0, "PBE0-D3(BJ) zero-point energy": -13.1, "heating to 298 K": -0.9}, "PBE0-D3(BJ)_entropy_at_298_K_J_per_mol_K": -6, "ωB97M-V_Gibbs_energy_at_1_bar_kJ_per_mol": {"298 K": 141, "500 K": 142, "700 K": 142}, "D3(BJ)_dispersion's_part_of_PBE0's_value_kJ_per_mol": 1.5}, "saddle_in_PBE0-D3(BJ)": {"imaginary_wavenumber_cm⁻¹": 628, "breaking": [{"bond": "C–H", "length_Å": 1.759, "order": 0.26}, {"bond": "Al–C", "length_Å": 2.064, "order": 0.45}], "forming": [{"bond": "Al–H", "length_Å": 1.651, "order": 0.51}], "moving_hydrogen's_intrinsic_charge_e": -0.18, "centre's_intrinsic_charge_e": 0.94, "atoms_Å": "Al 0.000 0.000 0.000; C 0.853 -3.269 2.087; C 0.239 -3.127 0.709; C -0.786 -2.050 0.563; C -1.174 -1.549 -0.694; H 1.455 -2.394 2.335; H 0.083 -3.377 2.854; H 1.495 -4.148 2.131; H -0.302 -4.045 0.443; H 1.008 -3.001 -0.058; H 0.175 -0.843 1.408; H -1.484 -1.949 1.389; H -2.185 -1.178 -0.815; H -0.684 -1.953 -1.574; Cl -1.109 1.759 0.312; Cl 1.848 0.033 -1.013"}}, "rates": {"method": "Transition-state theory for this one path, with no tunnelling or recrossing. It's capped where the step or its reverse would outrun the collisions of hard spheres 5 Å across. It's the forward rate alone, in the high-pressure limit, so a small molecule at a reactor's pressure can be far slower, and a surface far faster. The rates aren't checked against measurements, and an error of 10 kJ/mol changes one 8-fold at 300 °C. The methods share their entropies, whose error can be tenfold too, and isn't in the spread.", "200 °C": {"log10_of_the_rate_per_s": {"ωB97M-V": -2.6, "PBE0-D3(BJ)": -1.9, "r²SCAN-D4": -0.6, "ωB97M(2)": -2.9, "CCSD(T)": -2.8}, "spread_across_methods_in_powers_of_ten": 2.3, "in_ωB97M-V": {"set_by": "the saddle", "ΔH_kJ_per_mol": 139, "log10_of_the_prefactor_of_exp(−ΔH/RT)_per_s": 12.7}}, "300 °C": {"log10_of_the_rate_per_s": {"ωB97M-V": 0.1, "PBE0-D3(BJ)": 0.7, "r²SCAN-D4": 1.8, "ωB97M(2)": -0.1, "CCSD(T)": 0.0}, "spread_across_methods_in_powers_of_ten": 1.9, "in_ωB97M-V": {"set_by": "the saddle", "ΔH_kJ_per_mol": 139, "log10_of_the_prefactor_of_exp(−ΔH/RT)_per_s": 12.8}}, "400 °C": {"log10_of_the_rate_per_s": {"ωB97M-V": 2.1, "PBE0-D3(BJ)": 2.6, "r²SCAN-D4": 3.5, "ωB97M(2)": 1.9, "CCSD(T)": 2.0}, "spread_across_methods_in_powers_of_ten": 1.6, "in_ωB97M-V": {"set_by": "the saddle", "ΔH_kJ_per_mol": 139, "log10_of_the_prefactor_of_exp(−ΔH/RT)_per_s": 12.9}}}, "species": [{"species": "Al(nBu)Cl2", "name": "butyldichloroaluminium", "formula": "C4H9AlCl2", "spin": "singlet", "starts_relaxed": {"by the learned potential": 40, "by DFT, until clearly higher": 3}, "in_PBE0-D3(BJ)": {"bonds_to_the_centre": [{"ligand": "nBu", "count": 1, "distances_Å": {"Al–C": 1.939}, "bond_order": 0.81, "relaxed_force_constant_N_per_m": 238, "ligand's_intrinsic_charge_e": -0.28}, {"ligand": "Cl", "count": 2, "distances_Å": {"Al–Cl": 2.1}, "bond_order": 0.93, "relaxed_force_constant_N_per_m": 244, "ligand's_intrinsic_charge_e": -0.37}], "angles_degrees": {"C–Al–Cl": [121, 123], "Cl–Al–Cl": [116]}, "centre's_charge_e": {"intrinsic": 1.03, "Bader": 2.34}, "dipole_moment_D": 3.03, "highest_filled_level_eV": -8.09, "orbital_gap_eV": 7.57, "zero_point_energy_kJ_per_mol": 329.0, "entropy_at_298_K_J_per_mol_K": 413, "strongest_harmonic_infrared_bands_[cm⁻¹,km/mol]": [[570, 141], [668, 76], [684, 59], [2958, 55], [3094, 50]], "atoms_Å": "Al 0.000 0.000 0.000; C 0.712 -1.786 2.064; C -0.585 -2.576 2.015; C -1.756 -1.784 1.446; C -1.489 -1.241 0.041; H 1.160 -1.647 1.065; H 0.579 -0.813 2.548; H 1.493 -2.310 2.618; H -0.835 -2.908 3.026; H -0.432 -3.483 1.422; H -1.982 -0.954 2.124; H -2.645 -2.423 1.442; H -2.378 -0.724 -0.336; H -1.291 -2.062 -0.656; Cl 1.565 -0.146 -1.392; Cl -0.039 1.755 1.154"}}, {"species": "AlHCl2", "name": "dichlorohydridoaluminium", "formula": "HAlCl2", "spin": "singlet", "starts_relaxed": {"by the learned potential": 16, "by DFT, until clearly higher": 3}, "in_PBE0-D3(BJ)": {"bonds_to_the_centre": [{"ligand": "H", "count": 1, "distances_Å": {"Al–H": 1.561}, "bond_order": 0.88, "relaxed_force_constant_N_per_m": 231, "ligand's_intrinsic_charge_e": -0.23}, {"ligand": "Cl", "count": 2, "distances_Å": {"Al–Cl": 2.081}, "bond_order": 0.97, "relaxed_force_constant_N_per_m": 269, "ligand's_intrinsic_charge_e": -0.36}], "angles_degrees": {"Cl–Al–Cl": [118], "Cl–Al–H": [121]}, "centre's_charge_e": {"intrinsic": 0.96, "Bader": 2.33}, "dipole_moment_D": 1.05, "highest_filled_level_eV": -9.34, "orbital_gap_eV": 7.85, "zero_point_energy_kJ_per_mol": 25.9, "entropy_at_298_K_J_per_mol_K": 289, "strongest_harmonic_infrared_bands_[cm⁻¹,km/mol]": [[450, 102], [481, 42], [583, 36], [655, 290], [2009, 100]], "atoms_Å": "Al 0.000 0.000 0.000; H 0.319 0.929 -1.214; Cl 1.432 -0.376 1.463; Cl -1.868 -0.896 0.199"}}, {"species": "C4H8", "name": "1-butene", "formula": "C4H8", "smiles": "C=CCC", "spin": "singlet"}], "run_times": ["search over shapes, conformers and spins, with the learned potential OrbMol-v2, 3 runs (4 to 16 atoms): 21 to 112 s each on 4 vCPUs (AMD EPYC).", "PBE0-D3(BJ) relaxations and vibrations, in the DFT code (16 atoms): 129 s on 8 vCPUs (AMD EPYC).", "single points in four functionals, with PBE0's charges and bond orders, in the DFT code, 2 runs (16 atoms): 86 to 93 s each on 8 vCPUs (AMD EPYC).", "PBE0-D3(BJ) relaxations and vibrations, in the DFT code, 2 runs (4 to 12 atoms): 38 to 48 s each on 4 vCPUs (AMD EPYC).", "single points in four functionals, with PBE0's charges and bond orders, in the DFT code, 2 runs (4 to 12 atoms): 25 to 33 s each on 4 vCPUs (AMD EPYC).", "CCSD(T) in a triple-zeta basis, and MP2 in a quadruple-zeta one, in the DFT code, 2 runs (16 atoms): 178 to 213 s each on 16 vCPUs (AMD EPYC, Intel Xeon).", "CCSD(T) in a triple-zeta basis, and MP2 in a quadruple-zeta one, in the DFT code (4 atoms): 13 s on 4 vCPUs (AMD EPYC).", "CCSD(T) in a triple-zeta basis, and MP2 in a quadruple-zeta one, in the DFT code (12 atoms): 26 s on 8 vCPUs (AMD EPYC).", "search for the saddle point, with the learned potential OrbMol-v2 (16 atoms): 191 s on 4 vCPUs (AMD EPYC).", "PBE0-D3(BJ) saddle search and vibrations, in the DFT code (16 atoms): 105 s on 8 vCPUs (AMD EPYC)."]}